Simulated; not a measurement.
{"formula": "Cd2ZnSe3", "space_group": "Imm2", "property": "point defect", "of": {"defect": "Fe on Zn's site"}, "method": {"name": "HSE06 supercell at one k-point, with the atoms held where r²SCAN+rVV10 left them after a search in PBEsol, and corrected for its size", "program": "VASP 6.6.1, with our DFT code for the band gap and the permittivities, and pydefect 0.10.1 for the correction", "known_error": "Twelve levels of V to Ni in five semiconductors, none an oxide or halide, lay 0.2 eV too near the valence band on average and up to 0.75."}, "notes": ["Charges from +4 to −2 were calculated, in a supercell of 48 atoms whose images lie 10.3 Å apart. There, at one mean-value k-point, away from Γ, VASP relaxed 35 defect structures with PBEsol, and then, with r²SCAN+rVV10, the best at each charge that the defect held. A relaxation stops, often at its first step in the second functional, once it is predicted to gain under 4 meV more in the first or 8 meV in the second, and that gain is counted. One that runs out of steps may have up to 50 meV left. The size correction (after Kumagai and Oba) uses a static permittivity of 9.7 to 9.9 by axis.", "Where Fe has a partly filled d or f shell, its levels are less sure, since its structures and spins come from semilocal functionals, and a hybrid too can misplace such a shell.", "An electron that might trap itself beside it wasn't sought. Only the nearest neighbours are listed, so longer bonds may be left out.", "The remaining notes are on the crystal's structure and ground state.", "The gap in r²SCAN+rVV10 is typically 20 to 30% too narrow, by our tests."], "values": {"host_band_gap_eV": 1.71, "stable_charges": [1, 0], "transition_levels": [{"charges": "+1/0", "above_valence_band_eV": 0.33, "below_conduction_band_eV": 1.38}]}, "structure": {"cell": {"a": 4.179, "b": 12.61, "c": 5.976}, "sites": [["Cd", "4d", 0, 0.3367, 0], ["Zn", "2a", 0, 0, 0.0014], ["Se", "2b", 0, 0.5, 0.7237], ["Se", "4d", 0, 0.1586, 0.7676]], "relaxed_in": "r²SCAN+rVV10", "starting_structure": "a calculated one from the Alexandria database"}, "ground_state": {"method": "r²SCAN+rVV10", "program": "our DFT code", "energy_above_hull_meV_per_atom": 8, "magnetic_order": "none"}, "notes_on_the_results": {"notes": ["VASP then ran HSE06 on three of the defect's structures and on the perfect cell, with the atoms held. Those are the states that were stable in r²SCAN or might become so, with any other spin that lay lowest in PBEsol but that neither of the two could hold, and the hybrid hasn't tested any other charge. The valence-band top is the perfect cell's highest level, moved by r²SCAN's step from its k-point to the true top, and the gap of 1.7 eV is HSE06's by our DFT code.", "As the Fermi level rises through the gap, the defect's charge goes from +1 to 0. (+1/0) lies 0.33 eV above the valence-band top and 1.38 eV below the conduction-band bottom. No negative state was found to be stable in the gap.", "Counting from the valence-band top, the study from r²SCAN+rVV10's energies, in the same gap, has (+1/0) at 0.76 eV.", "At a charge of 0, with four unpaired electrons and 96% of the atoms' spin on one Fe, it has 4 Se at 2.45 to 2.48 Å, where Zn had 4 Se at 2.44 to 2.48 Å. At a charge of +1, with five unpaired electrons and 86% of the atoms' spin on one Fe, it has 4 Se at 2.40 to 2.44 Å, where Zn had 4 Se at 2.44 to 2.48 Å.", "In HSE06 some of the charge is in a band at a charge of +2, so that state is left out."]}, "run_times": {"this_property": ["Our DFT code, r²SCAN single point, 2 runs (6 atoms): 7 s (64 k-points) and 7 s (243 k-points) on 4 vCPUs.", "Our DFT code, r²SCAN single point with band energies (6 atoms, 64 k-points, bands at 78 k-points): 6 s on 16 vCPUs (AMD EPYC).", "Our DFT code, r²SCAN single point with band energies, 2 runs (6 atoms, bands at 4 k-points): 8 s (64 k-points) and 11 s (135 k-points) on 4 vCPUs.", "Our DFT code, HSE06 single point (6 atoms, 135 k-points): 52 s on 16 vCPUs (AMD EPYC).", "Our DFT code, r²SCAN DFPT Γ-point phonons, permittivity and Born charges with their ground state (6 atoms, 144 k-points, 576-point k-mesh for the density and further k-points of its own for the field's response): 87 s on 16 vCPUs (AMD EPYC).", "pydefect, finite-size charge corrections, 42 runs: 2 to 4 s each on 4 vCPUs, summing to 1.7 min.", "Its runs, timed or not, include those on the perfect crystal, and the semilocal search for the defect's structures."]}}